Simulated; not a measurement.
{"formula": "YAgOSe", "space_group": "P4/nmm", "property": "phonon spectrum", "method": {"name": "harmonic phonons by finite displacements in r²SCAN", "program": "Our DFT code for the forces and phonopy 4.13 for the interpolation, with our own scripts for the force constants and sums", "known_error": "In our tests of r²SCAN, 11 of 136 crystals with a measured structure had an imaginary mode, and in 7 crystals whose lowest mode was at 20i to 73i cm⁻¹, VASP's lay within 9 cm⁻¹ of it."}, "notes": ["The force constants are from frozen waves at 7 distinct wavevectors, on a superlattice that is at least 11 Å across.", "The LO–TO splitting is from Born charges and ε∞ found by perturbation theory in our DFT code with r²SCAN.", "The optical frequencies at Γ are without the shift of the longitudinal modes.", "The zone's boundary is listed only where a wave doubles the cell.", "The dispersion's lines are in the reciprocal axes of the conventional cell, and run from Γ up to the wave that doubles the primitive cell. A point with * is interpolated, which is least sure for the lowest branches, and can make a real mode imaginary. At ζ = 0 the longitudinal modes have their shift for that direction.", "A negative frequency is an imaginary one.", "The remaining notes are on the crystal's structure and ground state.", "r²SCAN puts Cu's and Ag's filled d levels too high, so such a compound's gap is typically 0.6 to 1.1 eV too narrow, and can close."], "caution": "Some of these results are doubtful; see the notes after them.", "values": {"has_imaginary_modes": true, "most_imaginary_frequency_cm-1": -27, "most_imaginary_at": "A", "highest_frequency_cm-1": 580, "optical_frequencies_at_gamma_cm-1": [31, 31, 52, 75, 75, 92, 92, 101, 150, 150, 156, 158, 158, 169, 234, 352, 356, 356, 472, 504, 504], "highest_longitudinal_frequency_at_gamma_cm-1": 562, "frequencies_at_zone_boundary_cm-1": {"A": [-27, -27, 45, 45, 118, 118, 136, 136, 141, 141, 143, 143, 156, 156, 178, 178, 256, 256, 324, 324, 338, 338, 579, 579], "M": [-27, -27, 45, 45, 118, 118, 130, 130, 141, 141, 146, 146, 157, 157, 177, 177, 257, 257, 324, 324, 338, 338, 580, 580], "Z": [22, 22, 34, 34, 52, 62, 65, 65, 75, 97, 97, 150, 150, 157, 157, 181, 181, 234, 352, 356, 356, 504, 504, 562], "X": [51, 51, 69, 69, 102, 102, 107, 107, 111, 111, 133, 133, 144, 144, 159, 159, 235, 235, 376, 376, 438, 438, 508, 508], "R": [52, 52, 69, 69, 102, 102, 105, 105, 107, 107, 133, 133, 146, 146, 159, 159, 235, 235, 374, 374, 438, 438, 511, 511]}, "dispersion_cm-1": {"(ζ, 0, 0)": {"ζ = 0": [0, 0, 0, 31, 33, 52, 75, 92, 92, 101, 119, 150, 150, 156, 158, 158, 169, 233, 352, 356, 451, 472, 504, 504], "ζ = 1/8*": [24, 29, 37, 46, 50, 61, 79, 90, 92, 106, 126, 146, 147, 156, 157, 168, 173, 228, 352, 362, 455, 461, 500, 510], "ζ = 1/4*": [47, 47, 51, 64, 68, 82, 89, 93, 101, 119, 136, 138, 141, 151, 158, 165, 202, 222, 354, 379, 425, 480, 487, 515], "ζ = 3/8*": [49, 56, 63, 80, 84, 86, 89, 115, 116, 120, 125, 140, 144, 144, 159, 161, 226, 229, 361, 397, 407, 466, 496, 515], "ζ = 1/2": [51, 51, 69, 69, 102, 102, 107, 107, 111, 111, 133, 133, 144, 144, 159, 159, 235, 235, 376, 376, 438, 438, 508, 508]}, "(ζ, ζ, 0)": {"ζ = 0": [0, 0, 0, 31, 33, 52, 75, 92, 92, 101, 119, 150, 150, 156, 158, 158, 169, 233, 352, 356, 451, 472, 504, 504], "ζ = 1/8*": [18, 33, 42, 59, 60, 74, 83, 89, 102, 106, 133, 139, 146, 158, 167, 168, 174, 225, 344, 358, 443, 480, 486, 521], "ζ = 1/4*": [-8, 42, 54, 80, 95, 98, 99, 115, 116, 119, 129, 140, 148, 161, 163, 178, 210, 231, 334, 353, 399, 432, 529, 548], "ζ = 3/8*": [-23, 44, 48, 50, 109, 115, 121, 123, 137, 138, 138, 141, 152, 161, 169, 179, 243, 250, 326, 344, 359, 361, 566, 571], "ζ = 1/2": [-27, -27, 45, 45, 118, 118, 130, 130, 141, 141, 146, 146, 157, 157, 177, 177, 257, 257, 324, 324, 338, 338, 580, 580]}, "(0, 0, ζ)": {"ζ = 0": [0, 0, 0, 31, 31, 52, 75, 75, 92, 92, 103, 150, 150, 158, 158, 169, 190, 233, 352, 356, 356, 504, 504, 562], "ζ = 1/8*": [9, 9, 18, 31, 31, 52, 73, 73, 93, 93, 100, 150, 150, 157, 157, 170, 189, 234, 352, 356, 356, 504, 504, 562], "ζ = 1/4*": [16, 16, 32, 32, 36, 52, 70, 70, 94, 95, 95, 150, 150, 157, 157, 173, 187, 234, 352, 356, 356, 504, 504, 562], "ζ = 3/8*": [20, 20, 33, 33, 52, 52, 66, 66, 83, 97, 97, 150, 150, 157, 157, 177, 184, 234, 352, 356, 356, 504, 504, 562], "ζ = 1/2": [22, 22, 34, 34, 52, 62, 65, 65, 75, 97, 97, 150, 150, 157, 157, 181, 181, 234, 352, 356, 356, 504, 504, 562]}}, "density_of_states": {"bin_width_cm-1": 40, "percent_of_modes": [3, 15, 19, 21, 10, 6, 2, 0, 7, 5, 3, 2, 3, 4, 1], "percent_imaginary": 0.7}, "mean_frequency_cm-1": null, "zero_point_energy_meV_per_atom": null, "vibrational_entropy_J_per_K_mol_atoms": null, "isochoric_heat_capacity_J_per_K_mol_atoms": null}, "structure": {"origin_choice": 2, "cell": {"a": 3.94, "c": 9.43}, "sites": [["Ag", "2a", 0.75, 0.25, 0], ["Y", "2c", 0.25, 0.25, 0.3845], ["O", "2b", 0.75, 0.25, 0.5], ["Se", "2c", 0.25, 0.25, 0.7909]], "relaxed_in": "r²SCAN", "starting_structure": "a calculated one from the Open Quantum Materials Database"}, "ground_state": {"method": "r²SCAN", "program": "our DFT code", "energy_above_hull_meV_per_atom": 25, "magnetic_order": "none"}, "repeats": [{"of": "harmonic phonons", "report": ["Where the record gives no value, any figure that this repeat has for it isn't a value either.", "VASP repeated the harmonic phonons with r²SCAN, on our DFT code's structure, at all its wavevectors. The Born charges and ε∞ are our DFT code's.", "Stability of the harmonic phonons in r²SCAN: there are imaginary modes at 3 of the 7 wavevectors that were calculated. The lowest mode is 28i cm⁻¹ at A. It has 100% of its kinetic energy on Ag, and moves the atoms mostly perpendicular to c. Ag moves furthest. So the crystal would distort at 0 K, unless zero-point motion prevents it. Heat can make such a structure stable, which harmonic phonons can't show.", "At Γ the optical modes are at 30 (×2), 51, 74 (×2), 92 (×2), 101, 150 (×2), 156, 158 (×2), 169, 233, 352, 357 (×2), 471 and 505 (×2) cm⁻¹. That is without the field of a longitudinal wave, with which the highest is 561 cm⁻¹. The whole spectrum's top is 581 cm⁻¹.", "On the zone's boundary, where a wave doubles the cell, the lowest mode at each point is 28i cm⁻¹ at M, 28i cm⁻¹ at A, 22 cm⁻¹ at Z, 51 cm⁻¹ at X and 51 cm⁻¹ at R.", "The following don't count as values, since they need every mode to be real. With every imaginary mode, which is 0.7% of all, taken as a real one of the same size, the sums over the zone give a mean frequency of 200 cm⁻¹, a zero-point energy of 37.1 meV per atom, and at 298 K an entropy of 34.4 and a heat capacity of 22.5 J/(K·mol of atoms). The lowest gap in the spectrum runs from 257 to 324 cm⁻¹.", "For this check both codes moved the atoms by about 0.025 Å, and not the first run's 0.003, so our test by energy that the electrons kept their state is looser. VASP's energy at rest isn't tested, since the codes' energies can't be compared.", "VASP repeated the forces on our DFT code's structure. VASP finds a mode of 28i cm⁻¹ at A, so it gives no value that needs every mode to be real."], "run_times": {"this_calculation": ["Our DFT code, r²SCAN single point, 8 runs (8 atoms, 144 k-points): 28 to 33 s each on 4 vCPUs (AMD EPYC), summing to 4.0 min.", "Our DFT code, r²SCAN single point, 22 runs: from 11 s (16 atoms, 72 k-points) to 34 s (32 atoms, 36 k-points) on 16 vCPUs (AMD EPYC), summing to 7.1 min.", "phonopy, phonon spectrum and thermal properties from given force constants (8 atoms): 2 s on 4 vCPUs (AMD EPYC)."]}}], "notes_on_the_results": {"notes": ["There are imaginary modes at 3 of the 7 wavevectors that were calculated. The lowest calculated mode is 27i cm⁻¹ at A. It has 100% of its kinetic energy on Ag, and moves the atoms mostly perpendicular to c. Ag moves furthest. So the crystal would distort at 0 K, unless zero-point motion prevents it. Heat can make such a structure stable, which harmonic phonons can't show.", "The sums over the modes don't count as values, since they need every mode to be real. With every imaginary mode, which is 0.7% of all, taken as a real one of the same size, the sums over the zone give a mean frequency of 199 cm⁻¹, a zero-point energy of 37.1 meV per atom, and at 298 K an entropy of 34.3 and a heat capacity of 22.5 J/(K·mol of atoms). The lowest gap in the spectrum runs from 257 to 323 cm⁻¹."]}, "run_times": {"this_property": ["Our DFT code, r²SCAN single point, 9 runs (8 atoms, 144 k-points): 9 to 25 s each on 4 vCPUs (AMD EPYC), summing to 3.1 min.", "Our DFT code, r²SCAN single point, 22 runs: from 10 s (16 atoms, 72 k-points) to 36 s (32 atoms, 36 k-points) on 16 vCPUs (AMD EPYC), summing to 7.1 min.", "Our DFT code, r²SCAN DFPT permittivity and Born charges with their ground state (8 atoms, 100 k-points, further k-points of its own for the field's response): 61 s on 4 vCPUs (AMD EPYC).", "phonopy, phonon spectrum and thermal properties from given force constants (8 atoms): 2 s on 4 vCPUs (AMD EPYC).", "phonopy, phonon density of states from given force constants (8 atoms): 2 s on 4 vCPUs (AMD EPYC).", "phonopy, phonon dispersion from given force constants (8 atoms): 2 s on 4 vCPUs (AMD EPYC).", "Together these used 2.2 vCPU-hours."]}}